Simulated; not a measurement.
{"formula": "BaPdSn4", "space_group": "Cmcm", "property": "Bader charges", "method": {"name": "r²SCAN, with Bader's analysis of the density", "program": "our DFT code", "known_error": "In our tests on over 100 crystals, our DFT code's and VASP's mean charges of an element differed by 0.01 e in the median, and by about 0.3 e at most, in perchlorates, where our DFT code's match a calculation with all the electrons."}, "notes": ["Sites are numbered by element in the order of the structure's list, and are given only where an element's atoms differ by 0.05 e or more.", "A Bader charge is not an oxidation state: in a salt it's usually smaller, and in an alloy it also counts how the atoms share the space.", "Our own script averages the atoms' charges, and gives any maximum of the density on a bond between two like atoms of a non-metal or metalloid to those atoms.", "Electrons between the atoms, as in an electride, count as an atom's unless the density has a maximum there.", "The values leave out spin–orbit coupling.", "The remaining notes are on the crystal's structure and ground state.", "r²SCAN puts grey tin, the reference for Sn, about 0.1 eV per atom too far below white tin, the metal (against the real difference in Mehl et al., arXiv:2010.07168). So a metal's formation energy can be about 0.1 eV too high for each Sn atom, as our fit to measured intermetallics also finds, with a wide scatter. That changes its energy above the hull only where elemental Sn is a competing phase."], "structure": {"cell": {"a": 4.695, "b": 18.532, "c": 7.409}, "sites": [["Ba", "4c", 0, 0.3835, 0.25], ["Pd", "4c", 0, 0.7145, 0.25], ["Sn", "4a", 0, 0, 0], ["Sn", "4c", 0, 0.5702, 0.25], ["Sn", "8f", 0, 0.1902, 0.0462]], "relaxed_in": "r²SCAN", "starting_structure": "a calculated one from the Alexandria database"}, "values": {"mean_charges_e": {"Ba": 1.2, "Pd": -0.83, "Sn": -0.09}, "charges_of_unlike_sites_e": {"Sn1": -0.34, "Sn2": -0.04, "Sn3": 0.01}, "mean_basin_volumes_Å3": {"Ba": 26.8, "Pd": 21.9, "Sn": 28.1}}, "ground_state": {"method": "r²SCAN", "program": "our DFT code", "energy_above_hull_meV_per_atom": 86, "magnetic_order": "none"}, "run_times": {"this_property": ["Our DFT code, r²SCAN single point with Bader charges (12 atoms, 360 k-points): 46 s on 16 vCPUs (Intel Xeon)."]}}